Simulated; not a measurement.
{"formula": "Ba3Au8Sn3", "space_group": "C2/m", "property": "electric field gradients and quadrupole couplings", "method": {"name": "r²SCAN", "program": "dft", "known_error": "These runs use's own PAW data, which differ from the ground state's."}, "notes": ["The gradients are for atoms at rest. Vzz is the tensor's principal value of largest size. A coupling is the size of eQVzz/h, for the isotope's tabulated quadrupole moment Q (Stone, IAEA, INDC(NDS)-0833, 2021). A site's number counts its element's sites in the structure's order.", "Spin–orbit coupling is left out, which can move the gradients at and beside Au and Sn. In our tests it moved some heavy elements' by next to nothing, and Bi's in Bi₂Se₃ by over half.", "At Ba1, Ba2, Sn1 and Sn2, a coarser mesh of k-points may change the gradient by up to a quarter, or by 0.04 × 10²¹ V/m² where it is small."], "caution": "Some of these results are doubtful; see the notes after them.", "values": {"sites": {"Ba1": {"Vzz_1e21_V_per_m2": -5.66, "asymmetry": 0.42, "isotope": "137Ba", "quadrupole_coupling_size_MHz": 32.3, "highest_NQR_line_MHz": 16.6}, "Ba2": {"Vzz_1e21_V_per_m2": -2.99, "asymmetry": 0.28, "isotope": "137Ba", "quadrupole_coupling_size_MHz": 17.1, "highest_NQR_line_MHz": 8.64}, "Au1": {"Vzz_1e21_V_per_m2": 30.2, "asymmetry": 0.21, "Vzz_axis": "at 86° to its shortest bond (to Sn)", "isotope": "197Au", "quadrupole_coupling_size_MHz": 400, "highest_NQR_line_MHz": 202}, "Au2": {"Vzz_1e21_V_per_m2": -11.6, "asymmetry": 0.94, "Vzz_axis": "along b", "isotope": "197Au", "quadrupole_coupling_size_MHz": 154, "highest_NQR_line_MHz": 87.3}, "Au3": {"Vzz_1e21_V_per_m2": 33.6, "asymmetry": 0.34, "Vzz_axis": "at 80° to its shortest bond (to Sn)", "isotope": "197Au", "quadrupole_coupling_size_MHz": 445, "highest_NQR_line_MHz": 227}, "Au4": {"Vzz_1e21_V_per_m2": 12.8, "asymmetry": 0.16, "Vzz_axis": "along c", "isotope": "197Au", "quadrupole_coupling_size_MHz": 169, "highest_NQR_line_MHz": 85.0}, "Sn1": {"Vzz_1e21_V_per_m2": -10.2, "asymmetry": 0.02}, "Sn2": {"Vzz_1e21_V_per_m2": 8.1, "asymmetry": 0.57}}}, "structure": {"cell": {"a": 17.784, "b": 4.714, "c": 9.966, "beta": 122.1}, "sites": [["Ba", "2a", 0, 0, 0], ["Ba", "4i", 0.2982, 0, 0.3466], ["Au", "4i", 0.1087, 0, 0.3768], ["Au", "4i", 0.1373, 0, 0.8418], ["Au", "4i", 0.3637, 0, 0.7472], ["Au", "4i", 0.4844, 0, 0.2957], ["Sn", "2c", 0, 0, 0.5], ["Sn", "4i", 0.3251, 0, 0.9839]], "relaxed_in": "r²SCAN", "starting_structure": "a calculated one from the Alexandria database"}, "ground_state": {"method": "r²SCAN", "program": "dft", "energy_above_hull_meV_per_atom": 32, "magnetic_order": "none"}, "notes_on_the_results": {"notes": ["By Löwdin's projections in the DFT code, Au1's d orbitals hold 9.70 electrons, and dxy + dx²−y² − (dxz + dyz)/2 − dz² is −0.02, with z along the axis of Vzz; Au3's d orbitals hold 9.70 electrons, and dxy + dx²−y² − (dxz + dyz)/2 − dz² is −0.03, with z along the axis of Vzz; Au4's d orbitals hold 9.73 electrons, and dxy + dx²−y² − (dxz + dyz)/2 − dz² is 0.00, with z along the axis of Vzz. These counts move charge from anions to cations, so they compare only between sites with like neighbours, and to about 0.03 electron. A positive imbalance makes Vzz more positive, but uneven p orbitals, which aren't counted, often outweigh it.", "The gradient at Au1, Au2, Au3 and Au4 is less sure than the known error says. Those of linear gold(I) were 11 to 38% too small, and those of square-planar gold(III) up to 1.9 mm/s off, most of all where the measured one is near zero.", "Where the asymmetry is near 1, Vzz's sign and axis say little.", "The remaining notes are on the crystal's structure and ground state.", "Learned potentials relaxed some other structures of this formula and put them higher, and DFT didn't calculate them, so one may still be lower."]}, "run_times": {"this_property": ["r²SCAN single point with electric field gradients (14 atoms, 540 k-points): 68 s on 16 vCPUs (Intel Xeon).", "r²SCAN single point with electric field gradients on a coarser k-mesh as a check (14 atoms, 288 k-points): 1.8 min on 4 vCPUs (Intel Xeon).", "r²SCAN single point (14 atoms, 288 k-points): 29 s on 16 vCPUs (Intel Xeon).", "Together these used 33 vCPU-minutes."]}}